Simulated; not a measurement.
{"formula": "La2Ni", "space_group": "P-62m", "property": "optical response and colour of a metal", "method": {"name": "r²SCAN", "program": "dft", "known_error": "In our tests on 21 metals, its reflectance near 633 nm missed the measured one by 4 percentage points in the median, but by 19 to 28 in copper, TiN and AuAl₂, and in an earlier test by 38 in VN."}, "notes": ["The spectrum is that of independent particles, without local fields or spin–orbit coupling. The free electrons' damping isn't calculated, but taken as 0.1 eV. The transitions between bands are smeared by 0.1 eV, and their lifetimes, which would smooth peaks and dips, are left out.", "A reflectance is a flat surface's at normal incidence, and the colour is that of its mirror reflection in daylight. They and ε are means over polarisations. The film is free-standing and has that mean ε, and the sunlight is AM1.5G. The sphere is far smaller than the wavelength, and a value for a range is a mean over photon energy. The dip is the lowest clear local minimum from 390 to 750 nm, and its place is only rough.", "r²SCAN misplaces the f levels of La, so the transitions from or to them are unreliable.", "The lowest plasmon is taken as the first energy at which ε₁ rises through zero with an ε₂ under 2, or under 5 if that zero is sharp. The strongest peak of energy loss can lie far higher. Over 8 eV ε₁ often grazes zero, so the plasmon can be many eV wide, and another zero could have counted. Its energy hasn't been tested against measurement."], "values": {"unscreened_plasma_energy_of_free_electrons_eV": 3.05, "least_unscreened_plasma_energy_over_polarisations_eV": 2.83, "polarisation_of_plasmon_and_onset": "along c", "lowest_plasmon_eV": 8.77, "interband_onset_eV": null, "reflectance_percent": {"450 nm": 54, "550 nm": 59, "633 nm": 56, "650 nm": 55}, "permittivity_at_633_nm": {"ε1": -0.07, "ε2": 23}, "dip_in_reflectance": {"wavelength_nm": 670, "reflectance_percent": 55}, "interband_ε2": {"0.5 eV": 74, "0.75 eV": 45, "1 eV": 40, "1.25 eV": 35, "1.5 eV": 27, "2 eV": 23, "3 eV": 15, "5 eV": 5.7}, "plasmonic_quality_−ε1/ε2_at_633_nm": 0.0, "colour_CIELAB": {"L*": 81, "a*": -2, "b*": 3, "C*": 4}, "sunlight_absorbed_by_an_opaque_piece_percent": 39, "daylight_through_a_10_nm_film_percent": 21, "width_of_hyperbolic_range_eV": 0.0, "absorption_of_a_small_sphere_in_water_um2_per_um3": {"400 to 700 nm": 14, "700 to 1350 nm": 5.0}, "mean_interband_ε2_from_800_to_2500_nm": 41}, "structure": {"cell": {"a": 7.425, "c": 5.082}, "sites": [["La", "3f", 0.3827, 0, 0], ["La", "3g", 0.7134, 0, 0.5], ["Ni", "1a", 0, 0, 0], ["Ni", "2d", "1/3", "2/3", 0.5]], "relaxed_in": "r²SCAN", "starting_structure": "a calculated one from the Alexandria database"}, "ground_state": {"method": "r²SCAN", "program": "dft", "energy_above_hull_meV_per_atom": 44, "magnetic_order": "none"}, "notes_on_the_results": {"notes": ["The free electrons' plasma energy is 3.05 eV (2.8 across c and 3.4 along c). The plasmon is given for light polarised along c, where the crystal conducts best. That polarisation's ε₁ first rises through zero at 1.01 eV, but with an ε₂ of 24 that is too damped to count as a plasmon. The lowest zero that is sharp, or has little loss, is the plasmon at 8.77 eV.", "For light polarised along c, the ε₂ of the transitions between bands is already over 1 at 0.3 eV, the lowest energy that is looked at, so no onset is given. A clear window, in which it stays under 1 just above the plasmon, is looked for only where the plasmon lies under 5 eV.", "At 633 nm, by axis, ε is −1.5 + 25i across c and 2.8 + 19i along c. Depending on the polarisation, it reflects 58% across c and 51% along c, a contrast of 7 points.", "The absorption of a small sphere of it in water has no strong, clear peak between 0.5 and 5 eV, but rises to 92 μm² per μm³ by 5 eV. The sphere's plasmon needs ε₁ near −3.5 and a small ε₂.", "From 1.02 eV to 1.40 eV, ε₁ is negative for one polarisation and positive for another, and that is the widest of several such stretches. But to count as hyperbolic it has to be larger in size than ε₂ in both, and no such range is 0.05 eV wide. Within that stretch it comes nearest at 1.24 eV, where ε is −8.6 + 40i across c and 6.4 + 29i along c.", "The remaining notes are on the crystal's structure and ground state.", "Another structure of this formula, one from Alexandria in space group C2/m, lies 27 meV per atom below the crystal."]}, "run_times": {"this_property": ["r²SCAN single point with independent-particle optics (9 atoms, 324 k-points, 216 bands, k·p interpolation between the k-points): 4.6 min on 4 vCPUs (Intel Xeon)."]}}